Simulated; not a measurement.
{"formula": "BiMnSn2Te5", "space_group": "P2_1", "property": "effective masses", "method": {"name": "r²SCAN+rVV10 without spin–orbit coupling or phonons, as the bare bands' conductivity masses, averaged over each edge's carriers at 300 K", "program": "The DFT code and BoltzTraP2 26.3.1", "known_error": "Our tests don't cover masses that fail their checks, or that are from a gap under 0.1 eV."}, "notes": ["Carrier masses, by BoltzTraP2 on the DFT code's bands in r²SCAN+rVV10 without spin–orbit coupling, whose gap is 0.08 eV. They are averaged over the carriers in all of a band edge's valleys at 300 K, with one relaxation time. The figures in these notes are only a guide, and aren't given as values.", "The remaining notes are on the crystal's structure and ground state.", "Without spin–orbit coupling, the gap in r²SCAN+rVV10 of a compound of Pb, Bi or Po can be far wider than the real one, as it is in PbTe and Bi₂Te₃.", "r²SCAN+rVV10 can choose the wrong magnetic order, or give one to a crystal that really has none."], "caution": "Some of these results are doubtful; see the notes after them.", "structure": {"cell": {"a": 4.328, "b": 13.731, "c": 9.829, "beta": 102.27}, "sites": [["Bi", "2a", 0.2009, 0, 0.4326], ["Mn", "2a", 0.4754, 0.4456, 0.9348], ["Sn", "2a", 0.0246, 0.32, 0.2609], ["Sn", "2a", 0.1054, 0.6807, 0.2232], ["Te", "2a", 0.062, 0.0544, 0.1393], ["Te", "2a", 0.2704, 0.6561, 0.5305], ["Te", "2a", 0.3425, 0.3459, 0.6913], ["Te", "2a", 0.3708, 0.0159, 0.7975], ["Te", "2a", 0.4453, 0.2728, 0.0574]], "relaxed_in": "r²SCAN+rVV10", "starting_structure": "a calculated one from the Alexandria database"}, "values": {"electron_mass_mₑ": null, "hole_mass_mₑ": null}, "ground_state": {"method": "r²SCAN+rVV10", "program": "dft", "energy_above_hull_meV_per_atom": 88, "magnetic_order": "antiferromagnetic"}, "notes_on_the_results": {"notes": ["Electrons: 0.22 mₑ along b, 0.44 at 28° from [10−1] and 0.59 at 15° from [101], with a harmonic mean of 0.35. Their density-of-states mass, with all bands and valleys, is 0.49 mₑ. At the edge's own wavevector, the next band of its spin lies 0.43 eV higher. Among the states within 0.1 eV of the edge, that vertical distance falls to about 0.30 eV.", "Holes: 0.47 mₑ at 24° from a, 0.72 at 11° from [101] and 0.80 along b, with a harmonic mean of 0.63. Their density-of-states mass, with all bands and valleys, is 0.92 mₑ. At the edge's own wavevector, the next band of its spin lies 0.25 eV lower. Among the states within 0.1 eV of the edge, that vertical distance falls to about 0.08 eV.", "The magnetic cell is twice as large as the crystal's primitive cell. That folds the bands, so the next band can be the same one, brought from another wavevector.", "With a gap under 0.1 eV the masses are unsure, since a slight error in the levels could close it, or change a light mass greatly.", "The remaining notes are on the crystal's structure and ground state.", "The crystal's relaxation began in space group Cmc2_1 with 18 atoms in the primitive cell, and didn't keep that symmetry."]}, "run_times": {"this_property": ["r²SCAN+rVV10 single point with band energies, 9 runs (36 atoms, 96 k-points, spin-polarised): from 1.9 min (bands at 2 k-points) to 24 min (bands at 252 k-points) on 16 vCPUs, summing to 1.9 h.", "BoltzTraP2, band interpolation and Boltzmann transport (36 atoms, 14 bands, 639 irreducible k-points): 14 s on 4 vCPUs (AMD EPYC).", "Together these used 30 vCPU-hours."]}}